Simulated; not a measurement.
{"material": "amorphous B₂Ge₂O₇ on 4H-SiC", "family": "amorphous insulators on GaN and silicon carbide", "design": {"channel": "4H-SiC", "host": "Ge", "guest": "B", "share": 0.5, "nitrogen": 0}, "what": "one periodic stack of amorphous B₂Ge₂O₇ and 4H-SiC(0001), with two interfaces", "formula": "B20C120Ge20H24O82Si120", "method": "Quenched from the melt with the learned potential PET-MAD, and partly relaxed in r²SCAN with the channel's inner planes held. The barriers use this stack's line-up, HSE06 edges for the channel, and dielectric-dependent PBE0 edges for the vibrating glass. The channel is two mirrored halves, whose backs are capped with hydrogen and face each other across a gap.", "check_against_measurements": {"summary": "Barriers for holes were compared with 18 photoemission values from three groups, mostly of simple oxides on GaN. A change of insulator within one group's values was 0.63 eV off, against 1.03 eV for predicting no change, but among the metal oxides alone it was hardly better than predicting no change. Barriers for electrons failed the same check (1.6 eV off, no better than no change), and oxynitrides, the interface's own dipole and the other properties are unchecked.", "properties": {"barrier for holes": {"bar": "missed, with an error in a change of 0.63 eV, where 0.5 was allowed and predicting no change gives 1.03", "least_change_taken_as_resolved": "0.65 eV"}}, "failed": {"barrier for electrons": "an error in a change of 1.63 eV, against a bar of 0.50 and 1.60 for predicting no change"}}, "known_limit": "Against 12 measured cases on GaN and SiC, ten of this method's conduction edges were within about 0.8 eV, as often high as low. MgO's was about 3 eV too low, and that of an oxide of Al and Ti 1.5 eV too high. So a change in the barrier for electrons between insulators was no better than predicting none.", "caveats": ["By our own rule, a cell is partly crystallised if its cations' strongest Bragg peak is over half a perfect crystal's. Glassy ones have 0.15 to 0.4 of it, and some lie between.", "The hybrid's gaps of these glasses can miss those of real films by about 2 eV either way. Silica's is 9.9 eV against a measured 8.9 (Afanas'ev and Stesmans, 2000), and MgO's barriers on GaN are 2.3 eV for holes and 0.1 for electrons, against a measured 1.2 and 2.8 (Supardan and colleagues, 2019)."], "quench_ps": 14.1, "partly_crystallised": false, "strongest_bragg_peak_of_the_cations": 0.225, "barriers_ev": {"electrons": 0.607, "holes": 4.558}, "r2scan_gap_at_one_k_point_ev": 1.779, "largest_force_left_ev_angstrom": 0.059, "structure_from_learned_potential": {"lattice_angstrom": [[9.228, 5.328, 0.0], [-9.228, 5.328, 0.0], [0.0, 0.0, 45.285]], "sites_fractional": [["Si", 0.0033, 0.4978, 0.6058], ["Si", 0.1675, 0.8343, 0.6047], ["Si", 0.007, 0.0062, 0.605], ["Si", 0.1643, 0.335, 0.6043], ["Si", 0.3331, 0.6684, 0.6046], ["Si", 0.328, 0.1668, 0.6044], ["Si", 0.4994, 0.501, 0.6048], ["Si", 0.669, 0.8348, 0.6066], ["Si", 0.5003, 0.0011, 0.6058], ["Si", 0.6668, 0.3387, 0.6067], ["Si", 0.8408, 0.6709, 0.605], ["Si", 0.8401, 0.1708, 0.6064], ["C", 0.1663, 0.6674, 0.5909], ["C", 0.3344, 0.0017, 0.5912], ["C", 0.1672, 0.1706, 0.5895], ["C", 0.3342, 0.5025, 0.5914], ["C", 0.5028, 0.8354, 0.5916], ["C", 0.4991, 0.3333, 0.5916], ["C", 0.67, 0.6683, 0.5922], ["C", 0.8355, 0.0009, 0.5924], ["C", 0.6685, 0.1698, 0.5937], ["C", 0.8356, 0.5012, 0.5921], ["C", 0.0035, 0.8374, 0.5911], ["C", 0.9998, 0.3342, 0.5898], ["Si", 0.1662, 0.6664, 0.5496], ["Si", 0.3335, 0.0001, 0.5497], ["Si", 0.1664, 0.1673, 0.549], ["Si", 0.3333, 0.5004, 0.5497], ["Si", 0.5007, 0.8338, 0.5499], ["Si", 0.4998, 0.3331, 0.5498], ["Si", 0.6673, 0.6672, 0.55], ["Si", 0.8337, 0.0003, 0.5503], ["Si", 0.6671, 0.1675, 0.5506], ["Si", 0.8337, 0.4998, 0.5501], ["Si", 0.0007, 0.8341, 0.5495], ["Si", 0.9997, 0.3333, 0.5492], ["C", 0.1667, 0.5, 0.5358], ["C", 0.3333, 0.8333, 0.5358], ["C", 0.1667, 1.0, 0.5358], ["C", 0.3333, 0.3333, 0.5358], ["C", 0.5, 0.6667, 0.5358], ["C", 0.5, 0.1667, 0.5358], ["C", 0.6667, 0.5, 0.5358], ["C", 0.8333, 0.8333, 0.5358], ["C", 0.6667, 1.0, 0.5358], ["C", 0.8333, 0.3333, 0.5358], ["C", 0.0, 0.6667, 0.5358], ["C", 0.0, 0.1667, 0.5358], ["Si", 0.1667, 0.5, 0.494], ["Si", 0.3333, 0.8333, 0.494], ["Si", 0.1667, 1.0, 0.494], ["Si", 0.3333, 0.3333, 0.494], ["Si", 0.5, 0.6667, 0.494], ["Si", 0.5, 0.1667, 0.494], ["Si", 0.6667, 0.5, 0.494], ["Si", 0.8333, 0.8333, 0.494], ["Si", 0.6667, 1.0, 0.494], ["Si", 0.8333, 0.3333, 0.494], ["Si", 0.0, 0.6667, 0.494], ["Si", 0.0, 0.1667, 0.494], ["C", 0.1667, 0.6667, 0.48], ["C", 0.3333, 0.0, 0.48], ["C", 0.1667, 0.1667, 0.48], ["C", 0.3333, 0.5, 0.48], ["C", 0.5, 0.8333, 0.48], ["C", 0.5, 0.3333, 0.48], ["C", 0.6667, 0.6667, 0.48], ["C", 0.8333, 0.0, 0.48], ["C", 0.6667, 0.1667, 0.48], ["C", 0.8333, 0.5, 0.48], ["C", 0.0, 0.8333, 0.48], ["C", 0.0, 0.3333, 0.48], ["Si", 0.1667, 0.6667, 0.4383], ["Si", 0.3333, 0.0, 0.4383], ["Si", 0.1667, 0.1667, 0.4383], ["Si", 0.3333, 0.5, 0.4383], ["Si", 0.5, 0.8333, 0.4383], ["Si", 0.5, 0.3333, 0.4383], ["Si", 0.6667, 0.6667, 0.4383], ["Si", 0.8333, 0.0, 0.4383], ["Si", 0.6667, 0.1667, 0.4383], ["Si", 0.8333, 0.5, 0.4383], ["Si", 0.0, 0.8333, 0.4383], ["Si", 0.0, 0.3333, 0.4383], ["C", 1.0, 0.5, 0.4246], ["C", 0.1667, 0.8333, 0.4246], ["C", 0.0, 0.0, 0.4246], ["C", 0.1667, 0.3333, 0.4246], ["C", 0.3333, 0.6667, 0.4246], ["C", 0.3333, 0.1667, 0.4246], ["C", 0.5, 0.5, 0.4246], ["C", 0.6667, 0.8333, 0.4246], ["C", 0.5, 1.0, 0.4246], ["C", 0.6667, 0.3333, 0.4246], ["C", 0.8333, 0.6667, 0.4246], ["C", 0.8333, 0.1667, 0.4246], ["Si", 1.0, 0.5, 0.3828], ["Si", 0.1667, 0.8333, 0.3828], ["Si", 0.0, 0.0, 0.3828], ["Si", 0.1667, 0.3333, 0.3828], ["Si", 0.3333, 0.6667, 0.3828], ["Si", 0.3333, 0.1667, 0.3828], ["Si", 0.5, 0.5, 0.3828], ["Si", 0.6667, 0.8333, 0.3828], ["Si", 0.5, 1.0, 0.3828], ["Si", 0.6667, 0.3333, 0.3828], ["Si", 0.8333, 0.6667, 0.3828], ["Si", 0.8333, 0.1667, 0.3828], ["C", 0.1667, 0.6667, 0.3688], ["C", 0.3333, 0.0, 0.3688], ["C", 0.1667, 0.1667, 0.3688], ["C", 0.3333, 0.5, 0.3688], ["C", 0.5, 0.8333, 0.3688], ["C", 0.5, 0.3333, 0.3688], ["C", 0.6667, 0.6667, 0.3688], ["C", 0.8333, 0.0, 0.3688], ["C", 0.6667, 0.1667, 0.3688], ["C", 0.8333, 0.5, 0.3688], ["C", 0.0, 0.8333, 0.3688], ["C", 0.0, 0.3333, 0.3688], ["H", 0.1667, 0.6667, 0.3452], ["H", 0.3333, 0.0, 0.3452], ["H", 0.1667, 0.1667, 0.3452], ["H", 0.3333, 0.5, 0.3452], ["H", 0.5, 0.8333, 0.3452], ["H", 0.5, 0.3333, 0.3452], ["H", 0.6667, 0.6667, 0.3452], ["H", 0.8333, 0.0, 0.3452], ["H", 0.6667, 0.1667, 0.3452], ["H", 0.8333, 0.5, 0.3452], ["H", 0.0, 0.8333, 0.3452], ["H", 0.0, 0.3333, 0.3452], ["Si", 0.9973, 0.5026, 0.0016], ["Si", 0.1672, 0.8366, 0.0007], ["Si", 0.9983, 0.0029, 0.0004], ["Si", 0.1648, 0.3346, 0.9998], ["Si", 0.3261, 0.6686, 0.0004], ["Si", 0.3338, 0.169, 0.998], ["Si", 0.4965, 0.5074, 0.9973], ["Si", 0.6669, 0.8376, 0.0015], ["Si", 0.4992, 0.005, 0.0013], ["Si", 0.6712, 0.3409, 0.999], ["Si", 0.8336, 0.6703, 0.001], ["Si", 0.8322, 0.167, 0.0002], ["C", 0.1636, 0.669, 0.0151], ["C", 0.332, 0.004, 0.0143], ["C", 0.1678, 0.1691, 0.0132], ["C", 0.331, 0.5031, 0.0133], ["C", 0.4966, 0.8346, 0.0137], ["C", 0.5002, 0.3388, 0.0113], ["C", 0.6644, 0.668, 0.0135], ["C", 0.8334, 0.0032, 0.0155], ["C", 0.6677, 0.172, 0.0137], ["C", 0.8327, 0.5035, 0.0152], ["C", 0.0006, 0.8373, 0.0139], ["C", 0.9986, 0.335, 0.0137], ["Si", 0.1662, 0.6671, 0.0561], ["Si", 0.3329, 0.0011, 0.0557], ["Si", 0.1672, 0.167, 0.0551], ["Si", 0.3332, 0.5005, 0.0552], ["Si", 0.4992, 0.8333, 0.0556], ["Si", 0.5, 0.3346, 0.0544], ["Si", 0.6658, 0.6661, 0.0553], ["Si", 0.8336, 0.0006, 0.0562], ["Si", 0.6671, 0.168, 0.0554], ["Si", 0.8329, 0.5003, 0.0561], ["Si", 0.0002, 0.8341, 0.0556], ["Si", 0.9997, 0.3333, 0.0555], ["C", 0.1667, 0.5, 0.0694], ["C", 0.3333, 0.8333, 0.0694], ["C", 0.1667, 1.0, 0.0694], ["C", 0.3333, 0.3333, 0.0694], ["C", 0.5, 0.6667, 0.0694], ["C", 0.5, 0.1667, 0.0694], ["C", 0.6667, 0.5, 0.0694], ["C", 0.8333, 0.8333, 0.0694], ["C", 0.6667, 1.0, 0.0694], ["C", 0.8333, 0.3333, 0.0694], ["C", 0.0, 0.6667, 0.0694], ["C", 0.0, 0.1667, 0.0694], ["Si", 0.1667, 0.5, 0.1112], ["Si", 0.3333, 0.8333, 0.1112], ["Si", 0.1667, 1.0, 0.1112], ["Si", 0.3333, 0.3333, 0.1112], ["Si", 0.5, 0.6667, 0.1112], ["Si", 0.5, 0.1667, 0.1112], ["Si", 0.6667, 0.5, 0.1112], ["Si", 0.8333, 0.8333, 0.1112], ["Si", 0.6667, 1.0, 0.1112], ["Si", 0.8333, 0.3333, 0.1112], ["Si", 0.0, 0.6667, 0.1112], ["Si", 0.0, 0.1667, 0.1112], ["C", 0.1667, 0.6667, 0.1251], ["C", 0.3333, 0.0, 0.1251], ["C", 0.1667, 0.1667, 0.1251], ["C", 0.3333, 0.5, 0.1251], ["C", 0.5, 0.8333, 0.1251], ["C", 0.5, 0.3333, 0.1251], ["C", 0.6667, 0.6667, 0.1251], ["C", 0.8333, 0.0, 0.1251], ["C", 0.6667, 0.1667, 0.1251], ["C", 0.8333, 0.5, 0.1251], ["C", 0.0, 0.8333, 0.1251], ["C", 0.0, 0.3333, 0.1251], ["Si", 0.1667, 0.6667, 0.1668], ["Si", 0.3333, 0.0, 0.1668], ["Si", 0.1667, 0.1667, 0.1668], ["Si", 0.3333, 0.5, 0.1668], ["Si", 0.5, 0.8333, 0.1668], ["Si", 0.5, 0.3333, 0.1668], ["Si", 0.6667, 0.6667, 0.1668], ["Si", 0.8333, 0.0, 0.1668], ["Si", 0.6667, 0.1667, 0.1668], ["Si", 0.8333, 0.5, 0.1668], ["Si", 0.0, 0.8333, 0.1668], ["Si", 0.0, 0.3333, 0.1668], ["C", 1.0, 0.5, 0.1806], ["C", 0.1667, 0.8333, 0.1806], ["C", 0.0, 0.0, 0.1806], ["C", 0.1667, 0.3333, 0.1806], ["C", 0.3333, 0.6667, 0.1806], ["C", 0.3333, 0.1667, 0.1806], ["C", 0.5, 0.5, 0.1806], ["C", 0.6667, 0.8333, 0.1806], ["C", 0.5, 1.0, 0.1806], ["C", 0.6667, 0.3333, 0.1806], ["C", 0.8333, 0.6667, 0.1806], ["C", 0.8333, 0.1667, 0.1806], ["Si", 1.0, 0.5, 0.2224], ["Si", 0.1667, 0.8333, 0.2224], ["Si", 0.0, 0.0, 0.2224], ["Si", 0.1667, 0.3333, 0.2224], ["Si", 0.3333, 0.6667, 0.2224], ["Si", 0.3333, 0.1667, 0.2224], ["Si", 0.5, 0.5, 0.2224], ["Si", 0.6667, 0.8333, 0.2224], ["Si", 0.5, 1.0, 0.2224], ["Si", 0.6667, 0.3333, 0.2224], ["Si", 0.8333, 0.6667, 0.2224], ["Si", 0.8333, 0.1667, 0.2224], ["C", 0.1667, 0.6667, 0.2363], ["C", 0.3333, 0.0, 0.2363], ["C", 0.1667, 0.1667, 0.2363], ["C", 0.3333, 0.5, 0.2363], ["C", 0.5, 0.8333, 0.2363], ["C", 0.5, 0.3333, 0.2363], ["C", 0.6667, 0.6667, 0.2363], ["C", 0.8333, 0.0, 0.2363], ["C", 0.6667, 0.1667, 0.2363], ["C", 0.8333, 0.5, 0.2363], ["C", 0.0, 0.8333, 0.2363], ["C", 0.0, 0.3333, 0.2363], ["H", 0.1667, 0.6667, 0.26], ["H", 0.3333, 0.0, 0.26], ["H", 0.1667, 0.1667, 0.26], ["H", 0.3333, 0.5, 0.26], ["H", 0.5, 0.8333, 0.26], ["H", 0.5, 0.3333, 0.26], ["H", 0.6667, 0.6667, 0.26], ["H", 0.8333, 0.0, 0.26], ["H", 0.6667, 0.1667, 0.26], ["H", 0.8333, 0.5, 0.26], ["H", 0.0, 0.8333, 0.26], ["H", 0.0, 0.3333, 0.26], ["Ge", 0.8852, 0.6789, 0.6783], ["O", 0.1107, 0.3408, 0.694], ["O", 0.4544, 0.1137, 0.9228], ["O", 0.4663, 0.6297, 0.8488], ["Ge", 0.057, 0.2702, 0.8781], ["O", 0.0209, 0.3677, 0.7565], ["O", 0.7709, 0.3868, 0.8197], ["O", 0.8299, 0.1514, 0.964], ["O", 0.7712, 0.5278, 0.9106], ["O", 0.9645, 0.5998, 0.8593], ["O", 0.1961, 0.9846, 0.7246], ["B", 0.1683, 0.1182, 0.6541], ["O", 0.5938, 0.2423, 0.7852], ["O", 0.5186, 0.6851, 0.9213], ["Ge", 0.7624, 0.524, 0.8021], ["O", 0.9922, 0.7787, 0.7446], ["B", 0.0612, 0.8729, 0.7205], ["O", 0.1513, 0.3317, 0.6397], ["B", 0.4298, 0.3518, 0.7164], ["O", 0.301, 0.204, 0.9117], ["O", 0.1758, 0.8334, 0.6414], ["O", 0.2798, 0.0712, 0.8546], ["O", 0.717, 0.7918, 0.8592], ["B", 0.6746, 0.4478, 0.736], ["O", 0.1827, 0.6779, 0.7725], ["B", 0.3647, 0.1613, 0.9328], ["O", 0.6614, 0.3573, 0.6431], ["O", 0.8682, 0.3242, 0.6885], ["O", 0.432, 0.1032, 0.7455], ["O", 0.9839, 0.0014, 0.9644], ["Ge", 0.9092, 0.1749, 0.7605], ["O", 0.071, 0.9791, 0.8221], ["B", 0.0228, 0.5116, 0.8532], ["O", 0.9916, 0.8492, 0.6944], ["Ge", 0.502, 0.4979, 0.8383], ["Ge", 0.0018, 0.3323, 0.6619], ["O", 0.8, 0.1123, 0.7296], ["O", 0.465, 0.3167, 0.69], ["O", 0.5818, 0.9845, 0.922], ["B", 0.1871, 0.9732, 0.8347], ["O", 0.8387, 0.6651, 0.9651], ["O", 0.5376, 0.4205, 0.7382], ["O", 0.8056, 0.1365, 0.7927], ["B", 0.5126, 0.0416, 0.937], ["O", 0.6266, 0.1382, 0.8307], ["O", 0.3279, 0.6791, 0.6406], ["Ge", 0.8285, 0.9967, 0.9491], ["O", 0.5044, 0.3751, 0.8644], ["O", 0.5732, 0.8945, 0.7317], ["O", 0.8601, 0.1811, 0.6419], ["B", 0.1889, 0.2745, 0.6979], ["O", 0.9932, 0.5122, 0.9652], ["B", 0.8554, 0.4281, 0.7009], ["O", 0.4833, 0.5221, 0.9614], ["O", 0.6968, 0.3617, 0.963], ["Ge", 0.4853, 0.8146, 0.9044], ["O", 0.9688, 0.8401, 0.8854], ["Ge", 0.1946, 0.5236, 0.7601], ["Ge", 0.3288, 0.2343, 0.8735], ["B", 0.6397, 0.8382, 0.6714], ["O", 0.3883, 0.3698, 0.8119], ["O", 0.0278, 0.6456, 0.9216], ["O", 0.0118, 0.4858, 0.6415], ["O", 0.1563, 0.3267, 0.9644], ["Ge", 0.4275, 0.7566, 0.7118], ["O", 0.1026, 0.5492, 0.8273], ["Ge", 0.1011, 0.0822, 0.79], ["O", 0.1433, 0.2594, 0.7975], ["O", 0.4959, 0.4992, 0.6409], ["O", 0.9471, 0.673, 0.7936], ["O", 0.2264, 0.3163, 0.8635], ["B", 0.1751, 0.3527, 0.9349], ["O", 0.6742, 0.8353, 0.6425], ["B", 0.2862, 0.048, 0.7481], ["O", 0.0384, 0.0228, 0.6406], ["Ge", 0.1961, 0.7141, 0.9416], ["O", 0.8088, 0.9551, 0.9127], ["O", 0.6781, 0.85, 0.966], ["O", 0.3068, 0.5984, 0.7297], ["O", 0.2139, 0.861, 0.8272], ["O", 0.6999, 0.5861, 0.6877], ["B", 0.2791, 0.3793, 0.7986], ["O", 0.7714, 0.5527, 0.7605], ["B", 0.5811, 0.7841, 0.8491], ["O", 0.3006, 0.161, 0.6402], ["B", 0.6597, 0.2492, 0.8122], ["O", 0.0032, 0.3984, 0.87], ["O", 0.6687, 0.5928, 0.8181], ["O", 0.737, 0.389, 0.7205], ["B", 0.4326, 0.56, 0.9363], ["O", 0.9487, 0.5753, 0.6959], ["Ge", 0.8598, 0.9221, 0.8787], ["O", 0.9729, 0.0475, 0.7626], ["O", 0.8647, 0.6829, 0.6407], ["B", 0.9139, 0.6763, 0.7629], ["B", 0.5074, 0.1098, 0.7707], ["O", 0.5175, 0.7222, 0.6832], ["O", 0.3032, 0.5064, 0.7867], ["Ge", 0.9262, 0.6621, 0.8919], ["Ge", 0.583, 0.4387, 0.6644], ["O", 0.3334, 0.169, 0.962], ["O", 0.059, 0.2676, 0.9168], ["O", 0.4993, 0.9872, 0.7812], ["O", 0.7276, 0.9562, 0.6886], ["O", 0.4831, 0.9845, 0.6422], ["Ge", 0.8424, 0.5222, 0.9463], ["O", 0.292, 0.323, 0.7216], ["O", 0.6019, 0.8432, 0.8186], ["O", 0.2996, 0.4653, 0.9238], ["O", 0.1759, 0.836, 0.9645], ["O", 0.2404, 0.0602, 0.7756], ["Ge", 0.6326, 0.0066, 0.8072], ["Ge", 0.3267, 0.8299, 0.6562], ["O", 0.3028, 0.6639, 0.9642], ["O", 0.3239, 0.8236, 0.6944], ["O", 0.4936, 0.0181, 0.9664], ["O", 0.169, 0.1567, 0.6826], ["Ge", 0.1327, 0.7017, 0.8075], ["B", 0.7002, 0.9859, 0.7166], ["O", 0.9435, 0.0977, 0.8632], ["O", 0.5329, 0.8593, 0.8681], ["O", 0.3022, 0.7706, 0.9099]]}, "structure_after_r2scan": {"lattice_angstrom": [[9.228, 5.328, 0.0], [-9.228, 5.328, 0.0], [0.0, 0.0, 45.285]], "sites_fractional": [["Si", 0.0025, 0.4949, 0.6057], ["Si", 0.1671, 0.8317, 0.6046], ["Si", 0.0059, 0.0031, 0.6046], ["Si", 0.1642, 0.3324, 0.604], ["Si", 0.3329, 0.6659, 0.6042], ["Si", 0.3276, 0.1642, 0.6041], ["Si", 0.4989, 0.4985, 0.6047], ["Si", 0.6691, 0.8325, 0.6056], ["Si", 0.5, 0.9987, 0.6055], ["Si", 0.6659, 0.3357, 0.6064], ["Si", 0.8399, 0.6681, 0.605], ["Si", 0.839, 0.1676, 0.6059], ["C", 0.1656, 0.6649, 0.591], ["C", 0.3339, 0.9996, 0.5913], ["C", 0.1668, 0.1682, 0.5895], ["C", 0.334, 0.5002, 0.5914], ["C", 0.5026, 0.8334, 0.5914], ["C", 0.4985, 0.3311, 0.5916], ["C", 0.6694, 0.6656, 0.5921], ["C", 0.8352, 0.9988, 0.592], ["C", 0.668, 0.1676, 0.5936], ["C", 0.8352, 0.499, 0.5923], ["C", 0.0026, 0.8345, 0.5912], ["C", 0.9996, 0.332, 0.5898], ["Si", 0.1659, 0.666, 0.5496], ["Si", 0.3333, 0.9998, 0.5496], ["Si", 0.1664, 0.167, 0.5489], ["Si", 0.3333, 0.5, 0.5496], ["Si", 0.5007, 0.8335, 0.5497], ["Si", 0.4996, 0.3326, 0.5497], ["Si", 0.6673, 0.6666, 0.5499], ["Si", 0.8339, 0.0, 0.55], ["Si", 0.6669, 0.167, 0.5505], ["Si", 0.8337, 0.4995, 0.5501], ["Si", 0.0006, 0.8335, 0.5495], ["Si", 0.9997, 0.333, 0.5492], ["C", 0.1667, 0.5, 0.5358], ["C", 0.3333, 0.8333, 0.5358], ["C", 0.1667, 1.0, 0.5358], ["C", 0.3333, 0.3333, 0.5358], ["C", 0.5, 0.6667, 0.5358], ["C", 0.5, 0.1667, 0.5358], ["C", 0.6667, 0.5, 0.5358], ["C", 0.8333, 0.8333, 0.5358], ["C", 0.6667, 1.0, 0.5358], ["C", 0.8333, 0.3333, 0.5358], ["C", 0.0, 0.6667, 0.5358], ["C", 0.0, 0.1667, 0.5358], ["Si", 0.1667, 0.5, 0.494], ["Si", 0.3333, 0.8333, 0.494], ["Si", 0.1667, 1.0, 0.494], ["Si", 0.3333, 0.3333, 0.494], ["Si", 0.5, 0.6667, 0.494], ["Si", 0.5, 0.1667, 0.494], ["Si", 0.6667, 0.5, 0.494], ["Si", 0.8333, 0.8333, 0.494], ["Si", 0.6667, 1.0, 0.494], ["Si", 0.8333, 0.3333, 0.494], ["Si", 0.0, 0.6667, 0.494], ["Si", 0.0, 0.1667, 0.494], ["C", 0.1667, 0.6667, 0.48], ["C", 0.3333, 0.0, 0.48], ["C", 0.1667, 0.1667, 0.48], ["C", 0.3333, 0.5, 0.48], ["C", 0.5, 0.8333, 0.48], ["C", 0.5, 0.3333, 0.48], ["C", 0.6667, 0.6667, 0.48], ["C", 0.8333, 0.0, 0.48], ["C", 0.6667, 0.1667, 0.48], ["C", 0.8333, 0.5, 0.48], ["C", 0.0, 0.8333, 0.48], ["C", 0.0, 0.3333, 0.48], ["Si", 0.1667, 0.6667, 0.4383], ["Si", 0.3333, 0.0, 0.4383], ["Si", 0.1667, 0.1667, 0.4383], ["Si", 0.3333, 0.5, 0.4383], ["Si", 0.5, 0.8333, 0.4383], ["Si", 0.5, 0.3333, 0.4383], ["Si", 0.6667, 0.6667, 0.4383], ["Si", 0.8333, 0.0, 0.4383], ["Si", 0.6667, 0.1667, 0.4383], ["Si", 0.8333, 0.5, 0.4383], ["Si", 0.0, 0.8333, 0.4383], ["Si", 0.0, 0.3333, 0.4383], ["C", 1.0, 0.5, 0.4246], ["C", 0.1667, 0.8333, 0.4246], ["C", 0.0, 0.0, 0.4246], ["C", 0.1667, 0.3333, 0.4246], ["C", 0.3333, 0.6667, 0.4246], ["C", 0.3333, 0.1667, 0.4246], ["C", 0.5, 0.5, 0.4246], ["C", 0.6667, 0.8333, 0.4246], ["C", 0.5, 1.0, 0.4246], ["C", 0.6667, 0.3333, 0.4246], ["C", 0.8333, 0.6667, 0.4246], ["C", 0.8333, 0.1667, 0.4246], ["Si", 1.0, 0.5, 0.3828], ["Si", 0.1667, 0.8333, 0.3828], ["Si", 0.0, 0.0, 0.3828], ["Si", 0.1667, 0.3333, 0.3828], ["Si", 0.3333, 0.6667, 0.3828], ["Si", 0.3333, 0.1667, 0.3828], ["Si", 0.5, 0.5, 0.3828], ["Si", 0.6667, 0.8333, 0.3828], ["Si", 0.5, 1.0, 0.3828], ["Si", 0.6667, 0.3333, 0.3828], ["Si", 0.8333, 0.6667, 0.3828], ["Si", 0.8333, 0.1667, 0.3828], ["C", 0.1667, 0.6667, 0.3688], ["C", 0.3333, 0.0, 0.3688], ["C", 0.1667, 0.1667, 0.3688], ["C", 0.3333, 0.5, 0.3688], ["C", 0.5, 0.8333, 0.3688], ["C", 0.5, 0.3333, 0.3688], ["C", 0.6667, 0.6667, 0.3688], ["C", 0.8333, 0.0, 0.3688], ["C", 0.6667, 0.1667, 0.3688], ["C", 0.8333, 0.5, 0.3688], ["C", 0.0, 0.8333, 0.3688], ["C", 0.0, 0.3333, 0.3688], ["H", 0.1667, 0.6667, 0.3452], ["H", 0.3333, 0.0, 0.3452], ["H", 0.1667, 0.1667, 0.3452], ["H", 0.3333, 0.5, 0.3452], ["H", 0.5, 0.8333, 0.3452], ["H", 0.5, 0.3333, 0.3452], ["H", 0.6667, 0.6667, 0.3452], ["H", 0.8333, 0.0, 0.3452], ["H", 0.6667, 0.1667, 0.3452], ["H", 0.8333, 0.5, 0.3452], ["H", 0.0, 0.8333, 0.3452], ["H", 0.0, 0.3333, 0.3452], ["Si", 0.9951, 0.4983, 0.0012], ["Si", 0.1667, 0.8321, 0.9995], ["Si", 0.9987, 0.0002, 0.0005], ["Si", 0.1652, 0.3324, 0.9999], ["Si", 0.3269, 0.6647, 0.0003], ["Si", 0.3344, 0.1656, 0.9982], ["Si", 0.4967, 0.5039, 0.9982], ["Si", 0.6667, 0.8351, 0.0017], ["Si", 0.4994, 0.9997, 0.001], ["Si", 0.6658, 0.3341, 0.0007], ["Si", 0.8317, 0.6669, 0.0009], ["Si", 0.8333, 0.1652, 0.0005], ["C", 0.1628, 0.6655, 0.0142], ["C", 0.3321, 0.9999, 0.0134], ["C", 0.1683, 0.1666, 0.0129], ["C", 0.331, 0.5002, 0.0134], ["C", 0.4963, 0.8311, 0.0138], ["C", 0.4979, 0.3352, 0.0121], ["C", 0.6643, 0.6661, 0.0137], ["C", 0.8336, 0.0009, 0.0155], ["C", 0.6665, 0.1672, 0.0137], ["C", 0.8307, 0.4998, 0.0151], ["C", 0.0007, 0.8338, 0.0132], ["C", 0.9992, 0.3332, 0.0137], ["Si", 0.1659, 0.6665, 0.0557], ["Si", 0.3326, 0.0, 0.0553], ["Si", 0.1673, 0.1666, 0.0551], ["Si", 0.3331, 0.5001, 0.0553], ["Si", 0.499, 0.8325, 0.0556], ["Si", 0.4993, 0.3338, 0.0549], ["Si", 0.6659, 0.666, 0.0555], ["Si", 0.8336, 0.0003, 0.0562], ["Si", 0.6668, 0.1668, 0.0556], ["Si", 0.8328, 0.4999, 0.0561], ["Si", 0.0004, 0.8334, 0.0554], ["Si", 0.9998, 0.3332, 0.0555], ["C", 0.1667, 0.5, 0.0694], ["C", 0.3333, 0.8333, 0.0694], ["C", 0.1667, 1.0, 0.0694], ["C", 0.3333, 0.3333, 0.0694], ["C", 0.5, 0.6667, 0.0694], ["C", 0.5, 0.1667, 0.0694], ["C", 0.6667, 0.5, 0.0694], ["C", 0.8333, 0.8333, 0.0694], ["C", 0.6667, 1.0, 0.0694], ["C", 0.8333, 0.3333, 0.0694], ["C", 0.0, 0.6667, 0.0694], ["C", 0.0, 0.1667, 0.0694], ["Si", 0.1667, 0.5, 0.1112], ["Si", 0.3333, 0.8333, 0.1112], ["Si", 0.1667, 1.0, 0.1112], ["Si", 0.3333, 0.3333, 0.1112], ["Si", 0.5, 0.6667, 0.1112], ["Si", 0.5, 0.1667, 0.1112], ["Si", 0.6667, 0.5, 0.1112], ["Si", 0.8333, 0.8333, 0.1112], ["Si", 0.6667, 1.0, 0.1112], ["Si", 0.8333, 0.3333, 0.1112], ["Si", 0.0, 0.6667, 0.1112], ["Si", 0.0, 0.1667, 0.1112], ["C", 0.1667, 0.6667, 0.1251], ["C", 0.3333, 0.0, 0.1251], ["C", 0.1667, 0.1667, 0.1251], ["C", 0.3333, 0.5, 0.1251], ["C", 0.5, 0.8333, 0.1251], ["C", 0.5, 0.3333, 0.1251], ["C", 0.6667, 0.6667, 0.1251], ["C", 0.8333, 0.0, 0.1251], ["C", 0.6667, 0.1667, 0.1251], ["C", 0.8333, 0.5, 0.1251], ["C", 0.0, 0.8333, 0.1251], ["C", 0.0, 0.3333, 0.1251], ["Si", 0.1667, 0.6667, 0.1668], ["Si", 0.3333, 0.0, 0.1668], ["Si", 0.1667, 0.1667, 0.1668], ["Si", 0.3333, 0.5, 0.1668], ["Si", 0.5, 0.8333, 0.1668], ["Si", 0.5, 0.3333, 0.1668], ["Si", 0.6667, 0.6667, 0.1668], ["Si", 0.8333, 0.0, 0.1668], ["Si", 0.6667, 0.1667, 0.1668], ["Si", 0.8333, 0.5, 0.1668], ["Si", 0.0, 0.8333, 0.1668], ["Si", 0.0, 0.3333, 0.1668], ["C", 1.0, 0.5, 0.1806], ["C", 0.1667, 0.8333, 0.1806], ["C", 0.0, 0.0, 0.1806], ["C", 0.1667, 0.3333, 0.1806], ["C", 0.3333, 0.6667, 0.1806], ["C", 0.3333, 0.1667, 0.1806], ["C", 0.5, 0.5, 0.1806], ["C", 0.6667, 0.8333, 0.1806], ["C", 0.5, 1.0, 0.1806], ["C", 0.6667, 0.3333, 0.1806], ["C", 0.8333, 0.6667, 0.1806], ["C", 0.8333, 0.1667, 0.1806], ["Si", 1.0, 0.5, 0.2224], ["Si", 0.1667, 0.8333, 0.2224], ["Si", 0.0, 0.0, 0.2224], ["Si", 0.1667, 0.3333, 0.2224], ["Si", 0.3333, 0.6667, 0.2224], ["Si", 0.3333, 0.1667, 0.2224], ["Si", 0.5, 0.5, 0.2224], ["Si", 0.6667, 0.8333, 0.2224], ["Si", 0.5, 1.0, 0.2224], ["Si", 0.6667, 0.3333, 0.2224], ["Si", 0.8333, 0.6667, 0.2224], ["Si", 0.8333, 0.1667, 0.2224], ["C", 0.1667, 0.6667, 0.2363], ["C", 0.3333, 0.0, 0.2363], ["C", 0.1667, 0.1667, 0.2363], ["C", 0.3333, 0.5, 0.2363], ["C", 0.5, 0.8333, 0.2363], ["C", 0.5, 0.3333, 0.2363], ["C", 0.6667, 0.6667, 0.2363], ["C", 0.8333, 0.0, 0.2363], ["C", 0.6667, 0.1667, 0.2363], ["C", 0.8333, 0.5, 0.2363], ["C", 0.0, 0.8333, 0.2363], ["C", 0.0, 0.3333, 0.2363], ["H", 0.1667, 0.6667, 0.26], ["H", 0.3333, 0.0, 0.26], ["H", 0.1667, 0.1667, 0.26], ["H", 0.3333, 0.5, 0.26], ["H", 0.5, 0.8333, 0.26], ["H", 0.5, 0.3333, 0.26], ["H", 0.6667, 0.6667, 0.26], ["H", 0.8333, 0.0, 0.26], ["H", 0.6667, 0.1667, 0.26], ["H", 0.8333, 0.5, 0.26], ["H", 0.0, 0.8333, 0.26], ["H", 0.0, 0.3333, 0.26], ["Ge", 0.882, 0.6652, 0.6782], ["O", 0.1104, 0.3305, 0.6936], ["O", 0.4875, 0.1284, 0.9244], ["O", 0.4882, 0.6156, 0.8513], ["Ge", 0.0694, 0.2401, 0.8783], ["O", 0.0343, 0.3481, 0.7564], ["O", 0.7668, 0.3462, 0.8153], ["O", 0.836, 0.1527, 0.9641], ["O", 0.8049, 0.5134, 0.9118], ["O", 0.9676, 0.561, 0.8592], ["O", 0.1964, 0.9547, 0.7268], ["B", 0.1669, 0.11, 0.6539], ["O", 0.5874, 0.1738, 0.7836], ["O", 0.5253, 0.6792, 0.9222], ["Ge", 0.7638, 0.4946, 0.8032], ["O", 0.9899, 0.7524, 0.7461], ["B", 0.06, 0.8485, 0.7219], ["O", 0.1506, 0.3265, 0.6395], ["B", 0.4251, 0.336, 0.7168], ["O", 0.2993, 0.1673, 0.9108], ["O", 0.1757, 0.8296, 0.6416], ["O", 0.2901, 0.0456, 0.8525], ["O", 0.7343, 0.7507, 0.867], ["B", 0.6692, 0.4246, 0.7369], ["O", 0.187, 0.6512, 0.7722], ["B", 0.3782, 0.1522, 0.9334], ["O", 0.6589, 0.3509, 0.643], ["O", 0.8677, 0.3104, 0.6886], ["O", 0.4177, 0.0015, 0.7487], ["O", 0.9854, 0.9992, 0.9645], ["Ge", 0.9257, 0.1562, 0.7601], ["O", 0.0893, 0.9552, 0.8177], ["B", 0.0251, 0.4727, 0.8522], ["O", 0.9898, 0.831, 0.6962], ["Ge", 0.5162, 0.4778, 0.8414], ["Ge", 0.0014, 0.3248, 0.6612], ["O", 0.8105, 0.0935, 0.7304], ["O", 0.4624, 0.3084, 0.69], ["O", 0.6274, 0.0087, 0.9224], ["B", 0.1985, 0.9471, 0.8325], ["O", 0.8304, 0.6541, 0.9647], ["O", 0.5307, 0.3925, 0.7395], ["O", 0.8301, 0.1102, 0.7934], ["B", 0.5392, 0.0476, 0.9375], ["O", 0.6445, 0.1058, 0.8309], ["O", 0.3278, 0.6752, 0.6403], ["Ge", 0.8311, 0.9965, 0.9495], ["O", 0.513, 0.3449, 0.8652], ["O", 0.5814, 0.8806, 0.7305], ["O", 0.8588, 0.175, 0.6415], ["B", 0.186, 0.2622, 0.6979], ["O", 0.9788, 0.498, 0.9647], ["B", 0.8533, 0.4132, 0.7008], ["O", 0.4866, 0.5155, 0.9621], ["O", 0.6775, 0.3449, 0.9642], ["Ge", 0.5278, 0.8312, 0.9068], ["O", 0.9991, 0.816, 0.8885], ["Ge", 0.2083, 0.5041, 0.7586], ["Ge", 0.3367, 0.2037, 0.8732], ["B", 0.646, 0.8298, 0.6704], ["O", 0.4134, 0.3656, 0.8119], ["O", 0.0919, 0.6243, 0.9149], ["O", 0.009, 0.4794, 0.6416], ["O", 0.1599, 0.3273, 0.9643], ["Ge", 0.4328, 0.7479, 0.7104], ["O", 0.1045, 0.5132, 0.8262], ["Ge", 0.1283, 0.076, 0.7883], ["O", 0.1663, 0.2486, 0.7985], ["O", 0.494, 0.4938, 0.6409], ["O", 0.9491, 0.6369, 0.7938], ["O", 0.2399, 0.292, 0.8632], ["B", 0.184, 0.3438, 0.935], ["O", 0.6775, 0.8315, 0.6415], ["B", 0.2951, 0.0104, 0.7493], ["O", 0.0372, 0.0173, 0.6404], ["Ge", 0.2299, 0.7303, 0.9399], ["O", 0.8176, 0.9339, 0.9142], ["O", 0.6798, 0.8501, 0.9661], ["O", 0.3144, 0.5865, 0.7279], ["O", 0.2188, 0.829, 0.8266], ["O", 0.6975, 0.5731, 0.6881], ["B", 0.3018, 0.3698, 0.7983], ["O", 0.7652, 0.5292, 0.7618], ["B", 0.6159, 0.764, 0.8537], ["O", 0.2995, 0.157, 0.6401], ["B", 0.661, 0.2033, 0.8101], ["O", 0.0029, 0.3546, 0.8676], ["O", 0.6911, 0.571, 0.8238], ["O", 0.7359, 0.3729, 0.7209], ["B", 0.4387, 0.5536, 0.937], ["O", 0.9442, 0.5604, 0.6958], ["Ge", 0.8835, 0.8908, 0.8832], ["O", 0.0008, 0.0394, 0.7607], ["O", 0.8626, 0.6793, 0.641], ["B", 0.9116, 0.6476, 0.7637], ["B", 0.5085, 0.0322, 0.7725], ["O", 0.522, 0.7144, 0.6818], ["O", 0.3239, 0.4918, 0.7843], ["Ge", 0.964, 0.6381, 0.8935], ["Ge", 0.5785, 0.43, 0.664], ["O", 0.3414, 0.163, 0.9618], ["O", 0.0719, 0.2491, 0.9168], ["O", 0.5208, 0.9236, 0.785], ["O", 0.7392, 0.9435, 0.6883], ["O", 0.483, 0.9811, 0.642], ["Ge", 0.8256, 0.5002, 0.9496], ["O", 0.288, 0.3092, 0.7221], ["O", 0.6669, 0.8292, 0.824], ["O", 0.3099, 0.4535, 0.9234], ["O", 0.1747, 0.8271, 0.9628], ["O", 0.2796, 0.0782, 0.7734], ["Ge", 0.6658, 0.9757, 0.8103], ["Ge", 0.3276, 0.8261, 0.6557], ["O", 0.307, 0.6558, 0.9638], ["O", 0.3286, 0.8154, 0.694], ["O", 0.4972, 0.9975, 0.9654], ["O", 0.1678, 0.1441, 0.683], ["Ge", 0.1346, 0.6678, 0.8073], ["B", 0.7103, 0.9702, 0.7162], ["O", 0.9704, 0.061, 0.8653], ["O", 0.5739, 0.8533, 0.8701], ["O", 0.3596, 0.8227, 0.9129]]}, "definitions": "The barrier for holes is the channel's valence edge less the insulator's, and that for electrons is the insulator's conduction edge less the channel's. By our own rule, the glass's valence edge passes over one filled level for every 20 anions, which in oxides usually puts it 0.2 to 0.7 eV under the highest, and with nitrogen can put it further. Its conduction edge passes over up to as many empty levels that are spread over fewer than ten atoms.", "run_times": ["r²SCAN and HSE06 on the channel's crystal (8 atoms): 8 s on 16 vCPUs (Intel Xeon).", "melt, quench and vibrations of the glass with PET-MAD, 6 runs (121 atoms): 1,031 to 1,606 s each on 4 vCPUs (Intel Xeon).", "r²SCAN relaxation of the glass in the DFT code, 6 runs (121 atoms): 335 to 755 s each on 16 vCPUs (AMD EPYC, Intel Xeon).", "levels of the glass in the DFT code, once with HSE06 and twice with dielectric-dependent PBE0, 6 runs (121 atoms): 396 to 539 s each on 16 vCPUs (AMD EPYC, Intel Xeon).", "melt and quench of the insulator on the channel with PET-MAD, 10 runs (290 atoms): 1,185 to 2,046 s each on 16 vCPUs (AMD EPYC).", "r²SCAN relaxation of the stack in the DFT code, 10 runs (386 atoms): 217 to 989 s each on 16 vCPUs (AMD EPYC, Intel Xeon)."]}